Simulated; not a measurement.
{"formula": "Sc6SnGe2Se3", "space_group": "C2/m", "property": "optical response and colour of a metal", "method": {"name": "r²SCAN", "program": "dft", "known_error": "In our tests on 21 metals, its reflectance near 633 nm missed the measured one by 4 percentage points in the median, but by 19 to 28 in copper, TiN and AuAl₂, and in an earlier test by 38 in VN."}, "notes": ["The spectrum is that of independent particles, without local fields or spin–orbit coupling. The free electrons' damping isn't calculated, but taken as 0.1 eV. The transitions between bands are smeared by 0.1 eV, and their lifetimes, which would smooth peaks and dips, are left out.", "A reflectance is a flat surface's at normal incidence, and the colour is that of its mirror reflection in daylight. They and ε are means over polarisations. The film is free-standing and has that mean ε, and the sunlight is AM1.5G. The sphere is far smaller than the wavelength, and a value for a range is a mean over photon energy.", "The lowest plasmon is taken as the first energy at which ε₁ rises through zero with an ε₂ under 2, or under 5 if that zero is sharp. The strongest peak of energy loss can lie far higher. Over 8 eV ε₁ often grazes zero, so the plasmon can be many eV wide, and another zero could have counted. Its energy hasn't been tested against measurement."], "structure": {"cell": {"a": 17.261, "b": 3.897, "c": 7.957, "beta": 104.07}, "sites": [["Sc", "4i", 0.1719, 0, 0.5752], ["Sc", "4i", 0.1705, 0, 0.0975], ["Sc", "4i", 0.496, 0, 0.7386], ["Sn", "2a", 0, 0, 0], ["Ge", "4i", 0.3334, 0, 0.666], ["Se", "2c", 0, 0, 0.5], ["Se", "4i", 0.3341, 0, 0.1683]], "relaxed_in": "r²SCAN", "starting_structure": "a calculated one from the Alexandria database"}, "values": {"unscreened_plasma_energy_of_free_electrons_eV": 2.3, "least_unscreened_plasma_energy_over_polarisations_eV": 2.13, "polarisation_of_plasmon_and_onset": "in the direction in which the crystal conducts best", "lowest_plasmon_eV": 16.58, "interband_onset_eV": null, "reflectance_percent": {"450 nm": 39, "550 nm": 42, "633 nm": 43, "650 nm": 44}, "permittivity_at_633_nm": {"ε1": 4.2, "ε2": 14}, "interband_ε2": {"0.5 eV": 19, "0.75 eV": 16, "1 eV": 16, "1.25 eV": 16, "1.5 eV": 18, "2 eV": 14, "3 eV": 10, "5 eV": 7.9}, "colour_CIELAB": {"L*": 71, "a*": 0, "b*": 3, "C*": 3}, "sunlight_absorbed_by_an_opaque_piece_percent": 56, "daylight_through_a_10_nm_film_percent": 34, "width_of_hyperbolic_range_eV": 0.0, "absorption_of_a_small_sphere_in_water_um2_per_um3": {"400 to 700 nm": 17, "700 to 1350 nm": 5.9}, "mean_interband_ε2_from_800_to_2500_nm": 17}, "ground_state": {"method": "r²SCAN", "program": "dft", "energy_above_hull_meV_per_atom": 45, "magnetic_order": "none"}, "notes_on_the_results": {"notes": ["The free electrons' plasma energy is 2.30 eV (2.5 at 35° from a, 2.2 along b and 2.1 at 21° from c). The plasmon is given for light polarised in the direction in which the crystal conducts best. That polarisation's ε₁ first rises through zero at 0.46 eV, but with an ε₂ of 25 that is too damped to count as a plasmon. The lowest zero that is sharp, or has little loss, is the plasmon at 16.58 eV.", "Up to 8 eV, the mean ε₂ of the transitions between bands has a local peak of 6.2 at 7.6 eV. For light polarised in the direction in which the crystal conducts best, the ε₂ of the transitions between bands is already over 1 at 0.3 eV, the lowest energy that is looked at, so no onset is given. A clear window, in which it stays under 1 just above the plasmon, is looked for only where the plasmon lies under 5 eV.", "At 633 nm, depending on the polarisation, the reflectance runs from 41 to 46%, a contrast of 5 points.", "The absorption of a small sphere of it in water has no strong, clear peak between 0.5 and 5 eV, but rises to 48 μm² per μm³ by 5 eV. The sphere's plasmon needs ε₁ near −3.5 and a small ε₂.", "From 5.59 eV to 6.38 eV, ε₁ is negative for one polarisation and positive for another, and that is the widest of several such stretches. But to count as hyperbolic it has to be larger in size than ε₂ in both, and no such range is 0.05 eV wide. Within that stretch it comes nearest at 5.78 eV, where ε is −1.4 + 8.1i along b and 1.2 + 6.8i at 35° from c."]}, "run_times": {"this_property": ["r²SCAN single point with independent-particle optics (12 atoms, 270 k-points, 183 bands, k·p interpolation between the k-points): 54 s on 16 vCPUs (AMD EPYC)."]}}